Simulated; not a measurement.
{"formula": "RbCu4Br7", "space_group": "Pmn2_1", "property": "relaxed structure and formation energy", "method": {"name": "r²SCAN+rVV10", "program": "dft", "known_error": "On compounds with a large volume per atom in our tests, it missed measured formation enthalpies by 0.06 eV per atom and volumes by 1.7% on average. Its competing phases and elements may have used any of our builds. Put on one zero, their energies agreed within 0.13 meV per atom in nine of ten, but about one magnetic run in fifty ended in another state."}, "notes": ["A learned potential took the relaxation's first steps, and DFT finished it. No distortion of lower symmetry was looked for, except any that an order of spins or orbitals brings, so the crystal may be unstable against one.", "The hull is built from a list of measured and predicted phases of these elements, in the same method. Most of those were relaxed by a learned potential and then loosely by DFT, which in a few left the potential's cell as it was.", "In our tests the cohesive energies of 22 transition metals missed by 0.4 eV per atom on average, and a compound carries its elements' errors in proportion.", "The states at the Fermi level are averaged over about 0.1 eV.", "A label such as Cu1 counts that element's sites, in the structure's order.", "The formation energy is relative to bcc Rb, fcc Cu and solid Br₂.", "Our list of phases has no other structure of this formula, so none was compared.", "r²SCAN binds monovalent Cu in halides too weakly against divalent Cu and the metal, by 0.3 to 0.5 eV for each Cu atom in our tests against measurement. So it makes the real CuCl, CuBr and CuI unstable, and halides with less Cu too stable.", "Without a U, r²SCAN+rVV10 can turn an insulating oxide or halide with moments into a metal.", "r²SCAN+rVV10 can give a metal moments that are too large, or that the real one lacks, and can choose the wrong order."], "values": {"formation_energy_eV_per_atom": -0.673, "energy_above_hull_meV_per_atom": 10, "cohesive_energy_eV_per_atom": 2.98, "band_gap_eV": 0.0, "states_at_fermi_level_per_eV_per_atom": 0.49, "unenhanced_sommerfeld_coefficient_mJ_per_K2_per_mol_of_atoms": 1.16, "density_g_per_cm3": 4.64, "volume_Å3_per_atom": 26.81, "magnetic_order": "ferromagnetic", "kind_of_order_is_decided_in_this_method": true, "net_moment_μB_per_formula_unit": 2.0, "dimensions_of_bonding": 3, "is_polar": true, "nearest_neighbours_Å": {"Cu–Br": 2.36, "Rb–Br": 3.62}, "neighbours": {"Rb": "12 Br at 3.62 to 3.94 Å [RbBr₁₂ anticuboctahedron]", "Cu1 and Cu2": "4 Br at 2.36 to 2.45 Å [CuBr₄ tetrahedron, angles 103 to 128°]", "Br1, Br2 and Br3": "2 Cu at 2.36 to 2.40 Å (101 to 111° apart) and 2 Rb at 3.62 to 3.91 Å", "Br4": "3 Cu (1 at 2.44 and 2 at 2.45 Å) and 1 Rb at 3.94 Å"}, "shortest_distances_of_other_pairs_Å": {"Cu–Cu": 3.67}, "lowest_mixture_of_other_formulas": [{"formula": "Cu3Br4", "space_group": "P-43m", "share_of_atoms": 0.583, "formation_energy_eV_per_atom": -0.405, "structure_is_from": "OQMD"}, {"formula": "RbCuBr3", "space_group": "I4/mcm", "share_of_atoms": 0.417, "formation_energy_eV_per_atom": -1.071, "structure_is_from": "OQMD"}], "energy_above_that_mixture_meV_per_atom": 10}, "structure": {"cell": {"a": 15.947, "b": 6.401, "c": 6.305}, "sites": [["Rb", "2a", 0, 0.1849, 0], ["Cu", "4b", 0.1231, 0.6572, 0.3721], ["Cu", "4b", 0.2493, 0.1789, 0.3932], ["Br", "2a", 0, 0.829, 0.495], ["Br", "4b", 0.1167, 0.3076, 0.497], ["Br", "4b", 0.1164, 0.6994, -0.0057], ["Br", "4b", 0.2529, 0.8126, 0.5041]], "relaxed_in": "r²SCAN+rVV10", "before_relaxation": {"source": "a calculated one from the Alexandria database", "space_group": "Pmn2_1", "cell": {"a": 16.089, "b": 6.715, "c": 6.584}, "sites": [["Rb", "2a", 0, 0.1778, 0], ["Cu", "4b", 0.121, 0.6702, 0.3775], ["Cu", "4b", 0.2498, 0.1764, 0.3889], ["Br", "2a", 0, 0.8412, 0.5045], ["Br", "4b", 0.1196, 0.3264, 0.4805], ["Br", "4b", 0.12, 0.6972, 0.0104], ["Br", "4b", 0.246, 0.8307, 0.5157]]}}, "notes_on_the_results": {"notes": ["Through its 4 Br, Cu1 shares corners with 5 Cu (Cu–Br–Cu 101 to 111°). Through its 4 Br, Cu2 shares corners with 6 Cu (Cu–Br–Cu 101 to 110°). That count leaves out Rb."]}, "run_times": {"relaxation_and_ground_state": ["The learned potential PET-MAD, first guess at the structure, which DFT may not use (24 atoms): 10 s on 4 vCPUs (AMD EPYC).", "r²SCAN+rVV10 single point, 22 runs (spin-polarised): from 18 s to 1.8 min (both of those: 24 atoms, 32 k-points, light settings) on 16 vCPUs (Intel Xeon), summing to 16 min.", "r²SCAN+rVV10 single point (24 atoms, 32 k-points, light settings): 35 s on 4 vCPUs (Intel Xeon).", "r²SCAN+rVV10 relaxation (24 atoms, 60 k-points, spin-polarised, 7 steps): 88 s on 16 vCPUs (Intel Xeon).", "r²SCAN+rVV10 single point with band energies, 2 runs (24 atoms, 128 k-points, spin-polarised): 94 s (bands at 4 k-points) and 3.3 min (bands at 102 k-points) on 16 vCPUs (Intel Xeon).", "Together these used 6.0 vCPU-hours."]}}